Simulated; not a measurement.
{"formula": "HfPo", "space_group": "P6_3/mmc", "property": "electric field gradients and quadrupole couplings", "method": {"name": "r²SCAN", "program": "dft", "known_error": "In our tests on 74 crystals, 83 quadrupole couplings of various elements lay typically 10% from the measured ones, and within 25% four times in five, though small ones can be far off."}, "notes": ["The gradients are for atoms at rest. Vzz is the tensor's principal value of largest size. A coupling is the size of eQVzz/h, for the isotope's tabulated quadrupole moment Q (Stone, IAEA, INDC(NDS)-0833, 2021).", "Spin–orbit coupling is left out, which can move the gradients at and beside Hf and Po. In our tests it moved some heavy elements' by next to nothing, and Bi's in Bi₂Se₃ by over half.", "We haven't compared a gradient at Po with measurement, so the known error doesn't cover it.", "The remaining notes are on the crystal's structure and ground state.", "A real form can lie above another if it is made at high pressure or temperature. DFT can also misrank two forms, as r²SCAN puts rutile above anatase, and hcp Co above bcc.", "Nearly all the compounds of Po from which the hull is built are copies of like elements' compounds, so a missing competing phase is likelier than usual."], "caution": "Some of these results are doubtful; see the notes after them.", "structure": {"cell": {"a": 3.76, "c": 8.292}, "sites": [["Hf", "2a", 0, 0, 0], ["Po", "2c", "1/3", "2/3", 0.25]], "relaxed_in": "r²SCAN", "starting_structure": "a measured one from the Crystallography Open Database"}, "values": {"sites": {"Hf": {"Vzz_1e21_V_per_m2": 5.08, "asymmetry": 0.0, "Vzz_axis": "along c", "isotope": "177Hf", "quadrupole_coupling_size_MHz": 414, "highest_NQR_line_MHz": 88.7}, "Po": {"Vzz_1e21_V_per_m2": 26.6, "asymmetry": 0.0}}}, "ground_state": {"method": "r²SCAN", "program": "dft", "energy_above_hull_meV_per_atom": 362, "magnetic_order": "none"}, "notes_on_the_results": {"notes": ["At Po, a coarser mesh of k-points may change the gradient by up to a quarter, or by 0.04 × 10²¹ V/m² where it is small.", "The remaining notes are on the crystal's structure and ground state.", "The crystal's relaxation moved far from the starting structure.", "Its volume ends 6% larger and its cell's c ends 23% longer than in the measured structure from which it began, which is beyond the usual error.", "Another structure of this formula, one built by analogy with a form of HfTe, in space group P4/nmm, lies 337 meV per atom below the crystal."]}, "run_times": {"this_property": ["r²SCAN single point with electric field gradients (4 atoms, 12,600 k-points): 26 s on 16 vCPUs (AMD EPYC).", "r²SCAN single point with electric field gradients (4 atoms, 4,840 k-points): 32 s on 4 vCPUs (AMD EPYC).", "Together these used 9.1 vCPU-minutes."]}}